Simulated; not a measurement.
{"formula": "Pd2Hg5", "space_group": "P4/mbm", "property": "orbital make-up of the electronic states", "method": {"name": "r²SCAN, with Löwdin's projections of the states", "program": "our DFT code", "known_error": "In our tests on 61 crystals, our DFT code and VASP agreed within 0.05 eV on a centre and 1 point on a share nine times in ten, but another choice of orbitals often changes a share by 10 to 60% of itself, and typically moves a centre by 0.1 eV, or by 0.3 for an early metal's d and 0.7 for a metal's p."}, "notes": ["Our DFT code projects the states on free atoms' orbitals, made orthogonal by Löwdin's method, and our own script averages over energy, so counts and shares are approximate.", "A shell's centre is the mean energy of the middle 80% of its filled states, over all its element's atoms, and its marks are the means around their 10% and 90% points. Its count includes its share of the bonds, so a formally empty shell has one too.", "Energies are from the Fermi level, and states are counted down to −12 eV, or −17 for Hg 5d. A shell may have gaps between its marks, so its centre is a mean and needn't be a level. Weight in a distant band can pull a mark far out, and the centre too.", "Densities of states are of both spins, and are converged to about 5%, except beside narrow peaks and in dips. Those at the Fermi level are averaged over about 0.1 eV, so beside a steep edge they take in its tail.", "These states are calculated without spin–orbit coupling, which would split Hg 5d."], "caution": "Some of these results are doubtful; see the notes after them.", "structure": {"cell": {"a": 9.772, "c": 2.971}, "sites": [["Pd", "4g", 0.1801, 0.6801, 0], ["Hg", "2c", 0, 0.5, 0.5], ["Hg", "8j", 0.0641, 0.2041, 0.5]], "relaxed_in": "r²SCAN", "starting_structure": "a calculated one from the Materials Project"}, "values": {"filled_shells": {"Pd 4d": {"electrons_per_atom": 9.6, "centre_eV": -2.51, "lower_mark_eV": -4.3, "upper_mark_eV": -1.4}, "Hg 5d": {"electrons_per_atom": 10.0, "centre_eV": -7.62, "lower_mark_eV": -8.6, "upper_mark_eV": -6.5}}, "states_at_the_fermi_level_per_eV_per_atom": 0.42, "mean_states_per_eV_per_atom_in_ranges_from_the_fermi_level": {"−1.5 to 0 eV": 0.4, "−0.3 to 0 eV": 0.38, "0 to 0.3 eV": 0.38, "0 to 1.5 eV": 0.31}, "shares_at_the_fermi_level_percent": {"Pd 4d": 25, "Hg 5d": 2, "the rest": 73}, "states_at_the_fermi_level_per_eV_per_atom_of_its_element": {"Pd 4d": 0.37, "Hg 5d": 0.011}}, "ground_state": {"method": "r²SCAN", "program": "our DFT code", "energy_above_hull_meV_per_atom": 55, "magnetic_order": "none"}, "notes_on_the_results": {"notes": ["Within 1.5 eV of the Fermi level the density of states, per eV and atom and averaged over about 0.1 eV, is highest (0.76) at the lower end of that range. Within 1.5 eV of the Fermi level it is lowest (0.27) at the upper end of that range.", "The rest of the states lies in shells that aren't named, such as most elements' outer s, or in no orbital, as between the atoms. At the Fermi level it is so large that the named shells are a poor description. Most metals' empty p shells aren't projected on, so their neighbours' counts and shares take in part of that weight."]}, "run_times": {"this_property": ["Our DFT code, r²SCAN single point with density of states (14 atoms, 192 k-points, 1,078-point k-mesh for the density of states): 33 s on 16 vCPUs (AMD EPYC)."]}}